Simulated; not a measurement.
{"formula": "MgCo2Ga", "space_group": "P4/mmm", "property": "orbital make-up of the electronic states", "method": {"name": "r²SCAN, with Löwdin's projections of the states", "program": "our DFT code", "known_error": "In our tests on 61 crystals, our DFT code and VASP agreed within 0.05 eV on a centre and 1 point on a share nine times in ten, but another choice of orbitals often changes a share by 10 to 60% of itself, and typically moves a centre by 0.1 eV, or by 0.3 for an early metal's d and 0.7 for a metal's p."}, "notes": ["Our DFT code projects the states on free atoms' orbitals, made orthogonal by Löwdin's method, and our own script averages over energy, so counts and shares are approximate.", "A shell's centre is the mean energy of the middle 80% of its filled states, over all its element's atoms, and its marks are the means around their 10% and 90% points. Its count includes its share of the bonds, so a formally empty shell has one too.", "Energies are from the Fermi level, and states are counted down to −12 eV, or −17 for Ga 4s and Ga 4p. A shell may have gaps between its marks, so its centre is a mean and needn't be a level. Weight in a distant band can pull a mark far out, and the centre too.", "Densities of states are of both spins, and are converged to about 5%, except beside narrow peaks and in dips. Those at the Fermi level are averaged over about 0.1 eV, so beside a steep edge they take in its tail.", "The rest of the states lies in shells that aren't named, such as most elements' outer s, or in no orbital, as between the atoms. Most metals' empty p shells aren't projected on, so their neighbours' counts and shares take in part of that weight.", "The remaining notes are on the crystal's structure and ground state.", "r²SCAN puts the magnetic metals Cr, Fe and Co too low in energy beside many of their compounds, so one that has been made can seem unstable, most of all where that element is among its competing phases.", "r²SCAN can give a metal moments that are too large, or that the real one lacks, and can choose the wrong order."], "caution": "The crystal's structure or ground state is in some doubt; see the notes after the results.", "values": {"filled_shells": {"Co 3d": {"electrons_per_atom": 8.0, "centre_eV": -1.7, "lower_mark_eV": -3.3, "upper_mark_eV": -0.5}, "Ga 4s": {"electrons_per_atom": 1.3, "centre_eV": -7.02, "lower_mark_eV": -9.3, "upper_mark_eV": -3.3}, "Ga 4p": {"electrons_per_atom": 2.8, "centre_eV": -3.41, "lower_mark_eV": -6.7, "upper_mark_eV": -1.0}}, "states_at_the_fermi_level_per_eV_per_atom": 0.49, "mean_states_per_eV_per_atom_in_ranges_from_the_fermi_level": {"−1.5 to 0 eV": 1.43, "−0.3 to 0 eV": 0.74, "0 to 0.3 eV": 0.42, "0 to 1.5 eV": 0.43}, "shares_at_the_fermi_level_percent": {"Co 3d": 74, "Ga 4p": 9, "Ga 4s": 1, "the rest": 17}, "states_at_the_fermi_level_per_eV_per_atom_of_its_element": {"Co 3d": 0.73, "Ga 4s": 0.016, "Ga 4p": 0.17}}, "structure": {"cell": {"a": 4.076, "c": 3.089}, "sites": [["Mg", "1a", 0, 0, 0], ["Co", "2e", 0, 0.5, 0.5], ["Ga", "1c", 0.5, 0.5, 0]], "relaxed_in": "r²SCAN", "starting_structure": "a calculated one from the Alexandria database"}, "ground_state": {"method": "r²SCAN", "program": "our DFT code", "energy_above_hull_meV_per_atom": 165, "magnetic_order": "antiferromagnetic", "kind_of_order_is_decided_in_this_method": false}, "notes_on_the_results": {"notes": ["Within 1.5 eV of the Fermi level the density of states, per eV and atom and averaged over about 0.1 eV, is highest (2.46) at −0.95 eV. It stays above half of that from −1.23 to −0.33 eV. Within 1.5 eV of the Fermi level it is lowest (0.23) at +0.70 eV.", "The remaining notes are on the crystal's structure and ground state.", "Another structure of this formula, one built by analogy with a form of MgNi₂Ga, in space group Fm-3m, lies 13 meV per atom below the crystal.", "The magnetic order is undecided, since a last start reached a state below the one that is given, and no other orders were tried there.", "Relaxed from the opposed order's symmetrised structure and larger moments, the crystal reaches a state with parallel spins that lies 13.5 meV per Co below the state that is given."]}, "run_times": {"this_property": ["Our DFT code, r²SCAN single point with density of states (4 atoms, 972 k-points, 5,376-point k-mesh for the density of states, spin-polarised): 32 s on 16 vCPUs (Intel Xeon)."]}}